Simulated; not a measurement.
{"fragment": "MoO2Cl2", "formula": "MoO2Cl2", "covered_by": "C2H5*, 4 in the cell, or 3.6 a nm²", "face": "Mo(110)", "about": "Part of a network of reactions for the thermal atomic layer deposition of Mo on itself. The slab was cut from the crystal at rev-vdW-DF2's lattice (a = 3.149 Å), and is 6.7 Å thick, with its lowest 50% of atoms held. In rev-vdW-DF2's tests of this slab with Cl, CO and an adatom, a finer k-mesh than the energies' moved an energy of adsorption by up to 0.03 eV (1.5%), a wider cell (where the site was the same) by 0.02 eV (0.8%), and more held layers by 0.02 eV (0.9%), where the percentages are of those energies' mean size. ", "method": "Plane-wave PAW DFT in our DFT code. rev-vdW-DF2 made the structures and vibrations, from starts that learned potentials proposed, and r²SCAN+rVV10, optB88-vdW and RPBE are single points on those structures. optB88-vdW is close kin to rev-vdW-DF2, so their agreement shows little. RPBE has no dispersion, so it binds large fragments too weakly, to the slab and to each other. A star marks what is adsorbed. Energies are electronic, with no zero-point energy unless they say so. PET-MAD ran with D3 dispersion. The slab is Mo64, with its lowest 32 atoms held, in a cell of 1.12 nm² by 22.5 Å, with a dipole correction. Its k-mesh is 2×2 shifted for structures and 3×3 for energies, which are extrapolated from a Gaussian smearing of 0.2 eV. Each energy had a search for lower electronic states. rev-vdW-DF2's also tested for a magnet, and the other methods have spin only where it found one. In a bond or a structure the slab's atoms are marked (s) and the layer's (l), and z is from the slab's highest atom under the layer alone. Atoms count as bonded within 1.22 times the sum of their covalent radii plus 0.1 Å, and hollows of different stacking aren't told apart. Wavenumbers are with the slab held still, so by the reduced mass the stretch of a bond to one of its atoms is too low, by up to about half where that atom is much the lighter. The layer is held still too, so the stretch of a heavy atom's bond to one of its light atoms can be several times too low. The layer's copies are spectators, and whatever the equation names is added to them. Every structure has that same count, which stay whole on the slab but are arranged anew, and its energy is taken against the layer alone, as its own search arranged it, which needn't be the lowest way. What is added can squeeze the spectators into the rest of a small cell, which can cost more than on a wide face at this coverage. Only a metal atom that is added, bare or in a complex, may bond to spectators, and not if one of its ligands is their like. Any other bond to one counts as another species, and so as another step. Whether such a layer would form, or last at a process's temperature, isn't tested here.", "the_layer_alone_in_rev-vdW-DF2": {"copies_by_their_bonds": {"C to 1 Mo; C to 3 Mo; H to 1 Mo (×3)": 4}}, "known_errors": ["Against 9 binding energies of H, O and small molecules on Ru, Rh and Ir, derived from measurements, the mean absolute error was 0.33 eV (29% of the mean size) in rev-vdW-DF2, 0.49 (43%) in r²SCAN+rVV10, 0.33 (29%) in optB88-vdW and 0.29 (25%) in RPBE. In rev-vdW-DF2, all of them were too strong. RPBE's error is mostly that of NH₃ and two alkanes, which it binds too weakly or not at all. In rev-vdW-DF2, 7 differences between them of over 0.2 eV (0.61 on average) were 25% off, and 100% had the right sign. So rev-vdW-DF2 missed our pass mark (0.2 eV and 25%, with differences under 50% off and 85% right in sign). Trends between faces are barely tested. No measured case had a halogen, a precursor or a large ligand, or was on Mo or a compound.", "In all 26 whole reactions that were checked against tabulated enthalpies (of metal halides, carbonyls and RuO₄), all four methods put the way from the gaseous precursor to the film too far uphill, by a mean 1.6 to 1.9 eV a molecule (47% to 57% of the mean size). Their spread doesn't show this error, and how it's shared among the steps is unknown.", "That check is of clean faces. Among spectators only two values were checked, water's binding among O on Ru and CO's barrier to burning among O on Rh (with 0.44 of a layer, against the measured 0.5), and the mean absolute error was 0.18 eV (20% of the mean size) in rev-vdW-DF2, 0.33 (37%) in r²SCAN+rVV10, 0.18 (21%) in optB88-vdW and 0.27 (30%) in RPBE. These are too few for a pass.", "A lower arrangement may exist. A fragment that is no step's reactant has seldom had such a start.", "Of 161 random states and tops on covered faces, a search twice as long from another seed found one lower by over 0.1 eV for 29 (18%), by 1.12 eV at most, and only a higher one for 25. It found one for 1 of the 2 that had none.", "In 14 random cases with no spin in the narrower cells, VASP's r²SCAN+rVV10 gave the saddles' heights over their two ends within 0.008 eV of this program's on average (1.0% of their mean size), and 0.04 eV at worst."], "search": "The learned potential PET-MAD relaxed 56 starts, and then 32 changes to the lowest. The starts brought the free molecule down onto the layer or into a hole in it, or took its poses from the clean face, so a lower form may lie behind a barrier. Some were set aside, as it broke up (8 starts). Another learned potential relaxed the lowest again. DFT relaxed 6 of the proposed structures. The given state is from one that was taken from the path of a step.", "reaction": "MoO2Cl2(g) → MoO2Cl2*", "its_energy_eV": {"covered": {"rev-vdW-DF2": -4.61, "r²SCAN+rVV10": -5.18, "optB88-vdW": -4.74, "RPBE": -2.34, "range": "2.84 eV, 67% of their mean size (0.57 eV without RPBE)", "signs": "agree"}, "clean": {"rev-vdW-DF2": -4.99, "r²SCAN+rVV10": -5.57, "optB88-vdW": -4.94, "RPBE": -2.88}}, "rise_from_the_clean_face_eV": {"rev-vdW-DF2": 0.38, "r²SCAN+rVV10": 0.39, "optB88-vdW": 0.21, "RPBE": 0.54, "range": "0.33 eV, 87% of their mean size (0.18 eV without RPBE)", "signs": "agree"}, "entrance": "PET-MAD pressed the molecule through the layer onto the slab and lifted it off in several ways, and DFT relaxed only the highest point of the lowest one or two, with the height of its centre held and springs that keep its bonds from stretching far, which can raise it. A point whose layer then moved by over 0.8 Å is passed over, so the easiest way in may be lower. It lay 5.0 Å from the slab, and at -0.58 eV against the free molecule in rev-vdW-DF2. So no clear barrier over the gas was seen, but the potential may hide one further in.", "in_rev-vdW-DF2": {"bonded": "Mo to 4 Mo; Cl to 1 Mo; O to 2 Mo; O to 3 Mo", "bonded_on_the_clean_face": "Mo to 4 Mo; Cl to 3 Mo; Cl to 2 Mo; O to 3 Mo; O to 2 Mo", "bonds_to_the_slab_Å": {"Mo1–Mo(s)": [2.35, 2.7, 3.15, 3.3], "Cl2–Mo(s)": [2.58], "O4–Mo(s)": [2.08, 2.11], "O5–Mo(s)": [2.14, 2.14, 2.16]}, "own_bonds_Å": {"Mo1–Cl2": 2.52, "Mo1–Cl3": 2.36, "Mo1–O4": 1.97, "Mo1–O5": 2.21}, "bader_charge_e": -2.25, "bader_charges_e": {"Mo1": 1.18, "Cl2": -0.62, "Cl3": -0.61, "O4": -1.07, "O5": -1.13}, "work_function_eV": {"the_layer_alone": 3.19, "with_it": 4.11}, "wavenumbers_cm-1": "73 81 102 106 142 169 209 232 301 318 321 364 403 421 546", "to_the_nearest_spectators_Å": ["O4–H(l) 2.22", "O4–H(l) 2.24", "Cl3–H(l) 2.67"], "structure_Å": "Mo1 0.00 0.00 1.91; Cl2 -1.46 1.96 2.54; Cl3 -0.92 -1.36 3.61; O4 1.48 1.26 1.58; O5 1.41 -1.59 1.30; Mo(s) -1.07 -0.05 -0.18; Mo(s) -0.06 -2.51 0.02; Mo(s) 1.86 0.01 -0.05; Mo(s) 0.91 2.54 0.00; Mo(s) -1.93 2.53 0.07; Mo(s) 2.72 -2.56 -0.09; H(l) 3.08 1.77 3.02; H(l) 1.22 3.40 2.17; H(l) -0.11 -3.36 2.04"}, "doubts": ["Some of these results are doubtful; see the notes after them."], "notes_on_the_results": {"doubts": ["On PET-MAD 8 of 56 starts of MoO2Cl2* broke up, so it may split where it reaches the slab, as most of those starts put it in a ready hole in the layer. Its state is only the lowest that stayed whole.", "On PET-MAD 51 of 64 starts of MoO2Cl2* on the clean face broke up, so it may split as it lands. Its state is only the lowest that stayed whole."]}, "run_times": ["a search for a fragment's layers with the learned potential PET-MAD (141 atoms): 2,968 s on 16 vCPUs (AMD EPYC).", "anneals by molecular dynamics, and relaxations with a learned potential, and not DFT (92 atoms): 131 s on one shared H100.", "relaxations with a learned potential, and not DFT, 2 runs (92 to 97 atoms): 2 s each on one shared H100.", "rev-vdW-DF2 relaxation of a slab in our DFT code, 11 runs (92 to 97 atoms): 65 to 608 s each on 16 vCPUs (AMD EPYC, Intel Xeon).", "rev-vdW-DF2 single point on a slab in our DFT code, with a search for lower electronic states, 7 runs (92 to 97 atoms): 44 to 1,581 s each on 16 vCPUs (AMD EPYC, Intel Xeon).", "a search for a fragment's poses with the learned potential PET-MAD (69 atoms): 303 s on 16 vCPUs (AMD EPYC).", "a search for a fragment's poses among spectators with the learned potential PET-MAD (97 atoms): 1,285 s on 16 vCPUs (Intel Xeon).", "r²SCAN+rVV10 single point on a slab in our DFT code, with a search for lower electronic states, 4 runs (92 to 97 atoms): 314 to 969 s each on 16 vCPUs (Intel Xeon).", "optB88-vdW single point on a slab in our DFT code, with a search for lower electronic states, 4 runs (92 to 97 atoms): 103 to 634 s each on 16 vCPUs (Intel Xeon).", "RPBE single point on a slab in our DFT code, with a search for lower electronic states, 4 runs (92 to 97 atoms): 47 to 524 s each on 16 vCPUs (AMD EPYC, Intel Xeon).", "rev-vdW-DF2 force constants of an adsorbate by finite differences in our DFT code (97 atoms): 422 s on 16 vCPUs (AMD EPYC).", "rev-vdW-DF2 relaxation with a molecule's height held in our DFT code, with the learned potential PET-MAD choosing the steps, 2 runs (97 atoms): 292 to 649 s each on 16 vCPUs (AMD EPYC, Intel Xeon)."]}